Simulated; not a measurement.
{"material": "FeAl₆ with Zn on 1 of 4 Fe sites and Sb on 2 of 24 Al sites", "family": "alloyed compounds of solder joints and wire bonds", "design": {"compound": "FeAl6", "pad_additive": "Zn", "pad_percent": 10, "solder_additive": "Sb", "solder_percent": 10}, "formula": "Fe3ZnAl22Sb2", "started_from": "a structure of the plain compound from a list of calculated crystals, which a learned potential may have relaxed", "space_group_of_that_start": "Cmcm", "method": "r²SCAN, at 0 K, with the cell and atoms relaxed and without spin–orbit coupling", "check_against_measurements": {"summary": "For plain compounds the change of volume passed its check against diffraction, where differences between two missed by 1.6 percentage points (root mean square, 106 crystals), or 2.1 for those of Fe and Co (19). So did an additive's effect on it in alloys without Fe or Co, missing by 0.8 in 10 series. The heat was compared with calorimetry on 52 crystals, and on 11 additions, whose effects it missed by 3.7 kJ for each mole of atoms, against a bar of 2.5, and the energy above rivals is unchecked.", "properties": {"change of volume": {"bar": "missed, with an error in an additive's effect of 1.01 percentage points in alloys with Fe or Co, the only ones that missed, against a bar of 1 and 1.7 for predicting no change", "least_change_taken_as_resolved": "2.2 percentage points"}, "heat of reaction": {"bar": "missed, with an error in a change of 11 kJ for each mole of atoms, against a bar of 8 and 27 for predicting no change", "least_change_taken_as_resolved": "11.1 kJ/mol of atoms"}}}, "warnings": "The compound is in the lowest of the ordered structures that were tried, which isn't always the one that is known, and it may form only when hot or under pressure. Most measured compounds of Cu, Ni, Fe and Co give out more heat than is calculated, so a positive heat needn't mean that one doesn't form. The rivals are the elements and a list of binary compounds, calculated in the same way, with no solid solutions or ternary compounds. Phonons aren't tested.", "volume_change_on_forming_from_the_solid_elements_percent": -3.14, "heat_of_formation_kJ_per_mole_of_atoms": 1.78, "energy_above_its_rivals_kJ_per_mole_of_atoms": 14.84, "rivals_lowest_mixture_by_shares_of_the_atoms": {"Zn": 0.036, "Al": 0.071, "FeAl6": 0.75, "SbAl": 0.143}, "largest_move_of_an_atom_on_relaxing_angstrom": 0.55, "largest_strain_of_the_cells_shape_percent": 6.6, "passes_the_test_of_stability": false, "test_of_stability": "On relaxing, no atom moves by over 0.6 Å and the cell's shape strains by at most 12%. The crystal also lies at most 5 kJ for each mole of atoms above its rivals, or, if the compound without additives already lies above its own rivals, at most 5 kJ more than that.", "volume_cubic_angstrom_per_atom": 16.016, "density_g_per_cm3": 3.962, "structure_before_relaxing": {"cell_angstrom": [[6.5864, 0.0, 0.0], [0.0, 7.6163, 0.0], [-3.2932, -3.8082, 8.9592]], "symbols": ["Al", "Al", "Al", "Al", "Al", "Al", "Al", "Al", "Al", "Al", "Al", "Al", "Fe", "Zn", "Al", "Al", "Al", "Al", "Al", "Sb", "Al", "Al", "Al", "Sb", "Al", "Al", "Fe", "Fe"], "fractional_positions": [[0.25, 0.57483, 0.5], [0.69275, 0.54992, 0.09984], [-0.0, 0.32483, 0.0], [0.80725, 0.95008, 0.90016], [0.08744, 0.0561, 0.75], [0.0, 0.67517, 0.0], [0.84291, 0.70008, 0.40016], [0.41256, 0.4439, 0.25], [0.41256, 0.8061, 0.25], [0.08744, 0.6939, 0.75], [0.65709, 0.79992, 0.59984], [0.25, 0.92517, 0.5], [0.08105, 0.625, 0.25], [0.41895, 0.875, 0.75], [0.75, 0.07483, 0.5], [0.19275, 0.04992, 0.09984], [0.5, 0.82483, 0.0], [0.30725, 0.45008, 0.90016], [0.58744, 0.5561, 0.75], [0.5, 0.17517, 0.0], [0.34291, 0.20008, 0.40016], [0.91256, 0.9439, 0.25], [0.91256, 0.3061, 0.25], [0.58744, 0.1939, 0.75], [0.15709, 0.29992, 0.59984], [0.75, 0.42517, 0.5], [0.58105, 0.125, 0.25], [0.91895, 0.375, 0.75]]}, "structure_after_relaxing": {"cell_angstrom": [[6.4661, 0.1899, 0.0546], [0.217, 7.6408, 0.3627], [-3.2623, -3.4899, 8.8963]], "symbols": ["Al", "Al", "Al", "Al", "Al", "Al", "Al", "Al", "Al", "Al", "Al", "Al", "Fe", "Zn", "Al", "Al", "Al", "Al", "Al", "Sb", "Al", "Al", "Al", "Sb", "Al", "Al", "Fe", "Fe"], "fractional_positions": [[0.27733, 0.55363, 0.49734], [0.69719, 0.57145, 0.11524], [0.0103, 0.3452, 0.01213], [0.82078, 0.95855, 0.89373], [0.06803, 0.09044, 0.7604], [0.05421, 0.68368, 0.00889], [0.84351, 0.66178, 0.40577], [0.40892, 0.42992, 0.25744], [0.42009, 0.79676, 0.27318], [0.02189, 0.67719, 0.70946], [0.63427, 0.81751, 0.59028], [0.19291, 0.90299, 0.47992], [0.08032, 0.61378, 0.25024], [0.36419, 0.84997, 0.74198], [0.77928, 0.03614, 0.4686], [0.18625, 0.06502, 0.11519], [0.47244, 0.8295, 0.01737], [0.33247, 0.46824, 0.87465], [0.6449, 0.60712, 0.79213], [0.53784, 0.2, 0.01313], [0.35042, 0.1685, 0.40377], [0.8985, 0.91874, 0.21501], [0.93571, 0.30694, 0.28152], [0.60258, 0.20964, 0.70452], [0.12498, 0.30004, 0.58565], [0.70816, 0.41165, 0.50947], [0.58167, 0.11459, 0.25113], [0.95087, 0.41103, 0.77187]]}, "additives_sites": "One ordered arrangement, the lowest that the learned potential PET-MAD found on relaxing candidates. It also gave the starting volume.", "moments_from_a_parallel_start_bohr_magnetons": [-0.01, -0.01, -0.01, 0.0, 0.0, -0.01, -0.01, -0.02, -0.02, 0.0, 0.0, -0.01, 0.67, -0.0, -0.01, -0.01, -0.01, 0.0, 0.0, -0.01, -0.01, -0.02, -0.02, -0.0, 0.0, -0.01, 0.87, -0.3], "run_times": ["search of arrangements with the learned potential PET-MAD (28 atoms): 120 s on 16 vCPUs (AMD EPYC).", "r²SCAN relaxation of the cell (28 atoms): 2,954 s on 16 vCPUs (AMD EPYC).", "r²SCAN relaxation of the cell (28 atoms): 5,087 s on 60 vCPUs (Intel Xeon)."]}